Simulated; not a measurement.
{"formula": "La3TiSb5", "space_group": "P6_3/mcm", "property": "core-level shift in X-ray photoemission", "of": {"line": "La 3d", "reference": "fcc lanthanum, in space group 225"}, "method": {"name": "r²SCAN without spin–orbit coupling, with a core electron lifted to the Fermi level on one atom in a supercell of 36 atoms, and the valence electrons relaxed (ΔSCF). Our own script subtracts the reference crystal's result", "program": "VASP 6.6.1", "known_error": "We have set no line of La against a measurement, and it may miss by more than other elements' did. In our tests on 43 lines of metals it missed the measured shifts by 0.3 eV on average, and Pd's and Pt's in intermetallics were about 0.6 too high."}, "notes": ["A real line of La is often split, since a hole can change the filling of the f shell or couple to it, and this gives only one energy for it. The shell needn't screen the hole here as it does in the reference, which can itself shift the line by 1 eV or more. In our tests, a second code's shift was 0.7 eV lower than VASP's for La in LaN, and 1.2 for Ce in CeO₂.", "A positive shift is a higher binding energy than the reference's. The initial-state part is from the level's depth in the ground state, and the screening part is positive where the hole is screened less well than in the reference. Satellites, vibrations and surfaces are left out.", "The level's depth is from the crystal's own cell, and the screening part from two runs of the supercell with the same settings, with the hole and without. There the hole's atom is a species of its own, and the others may have softer PAW files.", "The reference was calculated at its structure as relaxed in r²SCAN."], "values": {"binding_energy_shift_eV": 0.15, "initial_state_part_eV": -0.09, "screening_part_eV": 0.24, "counted_from": "the Fermi level", "reference_counted_from": "the Fermi level"}, "structure": {"cell": {"a": 9.566, "c": 6.278}, "sites": [["La", "6g", 0.3819, 0, 0.25], ["Ti", "2b", 0, 0, 0], ["Sb", "4d", "1/3", "2/3", 0], ["Sb", "6g", 0.7518, 0, 0.25]], "relaxed_in": "r²SCAN+rVV10", "starting_structure": "a calculated one from the Materials Project"}, "ground_state": {"method": "r²SCAN+rVV10", "program": "our DFT code", "energy_above_hull_meV_per_atom": 0, "magnetic_order": "none"}, "notes_on_the_results": {"notes": ["Only the shift is given, since we have no measured line of the reference to set a scale."]}, "run_times": {"this_property": ["VASP, r²SCAN ground state with its core levels, 2 runs: 25 s (1 atom, 18×18×18 k-mesh) and 51 min (18 atoms, 216 k-points) on 16 vCPUs.", "VASP, r²SCAN ΔSCF core-level binding energy from a ground state and a core-hole run, 2 runs: 32 min (27 atoms, 3×3×3 k-mesh) and 40 min (36 atoms, 48 k-points) on 16 vCPUs (AMD EPYC).", "Together these used 33 vCPU-hours.", "Its runs, timed or not, include those on its reference."]}}